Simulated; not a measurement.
{"formula": "Tl2CrI6", "space_group": "Fm-3m", "property": "relaxed structure and formation energy", "method": {"name": "r²SCAN+U+rVV10 (U = 1 eV on Cr)", "program": "our DFT code", "known_error": "On oxides and halides with a U in our tests, it missed measured formation enthalpies by 0.03 eV per atom and volumes by 2% on average. Its competing phases and elements may have used any of our builds. Put on one zero, their energies agreed within 0.13 meV per atom in nine of ten, but about one magnetic run in fifty ended in another state."}, "notes": ["A learned potential took the relaxation's first steps, and DFT finished it. No distortion of lower symmetry was looked for, except any that an order of spins or orbitals brings, so the crystal may be unstable against one.", "The values with spin–orbit coupling rest on a further run, with no atom moved and the spins started along c. All the others leave it out. In our tests on six compounds, our DFT code and VASP differed by 0.01 eV per atom on average in the coupling's effect on the formation energy.", "The hull is built from a list of measured and predicted phases of these elements, in the same method. Most of those were relaxed by a learned potential and then loosely by DFT, which in a few left the potential's cell as it was.", "The energies of the metals with a U, and of O₂, F₂ and Cl₂, each have a shift that is fitted to measured formation enthalpies.", "The states at the Fermi level are averaged over about 0.1 eV.", "The formation energy is relative to hcp Tl, Cr's fitted energy and solid I₂.", "Our list of phases has no other structure of this formula, so none was compared.", "r²SCAN+U+rVV10 can choose the wrong magnetic order, or give one to a crystal that really has none."], "caution": "Some of these results are doubtful; see the notes after them.", "values": {"formation_energy_eV_per_atom": -0.504, "energy_above_hull_meV_per_atom": 74, "band_gap_eV": 0.0, "states_at_fermi_level_per_eV_per_atom": 0.54, "unenhanced_sommerfeld_coefficient_mJ_per_K2_per_mol_of_atoms": 1.27, "density_g_per_cm3": 6.21, "volume_Å3_per_atom": 36.33, "magnetic_order": "antiferromagnetic", "kind_of_order_is_decided_in_this_method": true, "net_moment_μB_per_formula_unit": 0.0, "formation_energy_with_spin_orbit_eV_per_atom": -0.465, "band_gap_with_spin_orbit_eV": 0.0, "states_at_fermi_level_with_spin_orbit_per_eV_per_atom": 0.65, "dimensions_of_bonding": 3, "is_polar": false, "nearest_neighbours_Å": {"Cr–I": 2.7, "Tl–I": 3.87}, "neighbours": {"Tl": "12 I at 3.87 Å [TlI₁₂ cuboctahedron]", "Cr": "6 I at 2.70 Å [CrI₆ octahedron]", "I": "1 Cr at 2.70 Å and 4 Tl at 3.87 Å"}, "lowest_mixture_of_other_formulas": [{"formula": "CrI3", "space_group": "P3_112", "share_of_atoms": 0.444, "formation_energy_eV_per_atom": -0.566, "structure_is_from": "the Materials Project"}, {"formula": "TlI", "space_group": "Cmcm", "share_of_atoms": 0.333, "formation_energy_eV_per_atom": -0.724, "structure_is_from": "the Materials Project"}, {"formula": "TlI3", "space_group": "Pnma", "share_of_atoms": 0.222, "formation_energy_eV_per_atom": -0.383, "structure_is_from": "the Materials Project"}], "energy_above_that_mixture_meV_per_atom": 74}, "structure": {"cell": {"a": 10.936}, "sites": [["Tl", "8c", 0.25, 0.25, 0.25], ["Cr", "4a", 0, 0, 0], ["I", "24e", 0.2472, 0, 0]], "relaxed_in": "r²SCAN+U+rVV10 (U = 1 eV on Cr)", "before_relaxation": {"source": "a guess, made by putting other elements into a structure that a learned potential had relaxed, and scaling its cell", "space_group": "Fm-3m", "cell": {"a": 11.1}, "sites": [["Tl", "8c", 0.25, 0.25, 0.25], ["Cr", "4a", 0, 0, 0], ["I", "24e", 0.2408, 0, 0]]}}, "notes_on_the_results": {"notes": ["Through its 12 I, Tl shares faces with 6 Tl and 4 Cr, and corners with 12 Tl. Through its 6 I, Cr shares faces with 8 Tl.", "In its magnetic order, a distortion strains the crystal by up to 0.6% and shifts atoms by up to 0.01 Å, which is averaged out in the structure that is given.", "Occupations of the d shells' natural orbitals, out of 1 for each spin, with U = 1 eV on Cr: Cr, majority 0.99 × 3, 0.51 × 2 and minority 0.26 × 2, 0.07 × 3.", "The electrons with a U may settle in several states, and this is the lowest that a search found in this cell.", "The crystal comes out as a metal with its U, which suits insulators: a U favours moments, and an order of charges or orbitals that would open a gap can be missed."]}, "run_times": {"relaxation_and_ground_state": ["The learned potential PET-OMat, first guess at the structure, which DFT may not use (9 atoms): 9 s on 4 vCPUs (Intel Xeon).", "Our DFT code, r²SCAN+U+rVV10 single point, 17 runs (spin-polarised): from 10 s (9 atoms, 3×3×3 k-mesh) to 27 s (18 atoms, 8 k-points, light settings) on 4 vCPUs (Intel Xeon), summing to 5.3 min.", "Our DFT code, r²SCAN+U+rVV10 single point, 6 runs (18 atoms, spin-polarised, light settings): from 11 s to 20 s (both of those: 32 k-points) on 16 vCPUs (Intel Xeon), summing to 76 s.", "Our DFT code, r²SCAN+U+rVV10 search for the lowest filling of the orbitals, 2 runs (spin-polarised, light settings): 24 s (9 atoms, 2×2×2 k-mesh) and 42 s (18 atoms, 4 k-points) on 4 vCPUs (Intel Xeon).", "Our DFT code, r²SCAN+U+rVV10 relaxation, 4 runs (spin-polarised): from 14 s (9 atoms, 7×7×7 k-mesh, 2 steps) to 96 s (18 atoms, 216 k-points, 5 steps) on 16 vCPUs (Intel Xeon), summing to 2.4 min.", "Our DFT code, r²SCAN+U+rVV10 single point with band energies (18 atoms, 216 k-points, bands at 61 k-points, spin-polarised): 54 s on 16 vCPUs (Intel Xeon).", "Our DFT code, r²SCAN+U+rVV10 single point with density of states (18 atoms, 32 k-points, 256-point k-mesh for the density of states, spin-polarised): 46 s on 16 vCPUs (Intel Xeon).", "Our DFT code, r²SCAN+U+rVV10+SOC single point with density of states (18 atoms, 32 k-points, 256-point k-mesh for the density of states): 2.0 min on 16 vCPUs (Intel Xeon).", "Together these used 2.4 vCPU-hours."]}}